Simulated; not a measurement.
{"formula": "Rb2TiBr4F2", "space_group": "I4/mmm", "property": "relaxed structure and formation energy", "method": {"name": "r²SCAN+rVV10", "program": "dft"}, "notes": ["A learned potential took the relaxation's first steps, and DFT finished it. No distortion of lower symmetry was looked for, except any that an order of spins or orbitals brings, so the crystal may be unstable against one.", "The hull is built from a list of measured and predicted phases of these elements, in the same method. Most of those were relaxed by a learned potential and then loosely by DFT, which in a few left the potential's cell as it was.", "In our tests the cohesive energies of 22 transition metals missed by 0.4 eV per atom on average, and a compound carries its elements' errors in proportion.", "The formation energy is relative to bcc Rb, ω-Ti (lower in r²SCAN+rVV10 than its usual form), solid Br₂ and F₂ molecules.", "Our list of phases has no other structure of this formula, so none was compared.", "The gap of a halide in r²SCAN+rVV10 is typically 25 to 35% too narrow, by our tests."], "values": {"formation_energy_eV_per_atom": -2.301, "energy_above_hull_meV_per_atom": 34, "cohesive_energy_eV_per_atom": 3.89, "band_gap_eV": 1.77, "gap_is_direct": false, "least_direct_gap_eV": 1.82, "density_g_per_cm3": 3.77, "volume_Å3_per_atom": 28.23, "magnetic_order": "none", "dimensions_of_bonding": 3, "is_polar": false, "nearest_neighbours_Å": {"Ti–F": 1.82, "Ti–Br": 2.55, "Rb–Br": 3.5}, "neighbours": {"Rb": "8 Br at 3.50 Å [distorted RbBr₈ cube]", "Ti": "2 F at 1.82 Å (180° apart) and 4 Br at 2.55 Å [TiF₂Br₄ octahedron]", "Br": "1 Ti at 2.55 Å and 4 Rb at 3.50 Å", "F": "1 Ti at 1.82 Å"}, "shortest_distances_of_other_pairs_Å": {"Rb–F": 3.73}, "lowest_mixture_of_other_formulas": [{"formula": "Rb2TiBr6", "space_group": "Fm-3m", "share_of_atoms": 0.667, "formation_energy_eV_per_atom": -1.71, "structure_is_by_analogy": true}, {"formula": "Rb2TiF6", "space_group": "P-3m1", "share_of_atoms": 0.333, "formation_energy_eV_per_atom": -3.584, "structure_is_by_analogy": true}], "energy_above_that_mixture_meV_per_atom": 34}, "structure": {"cell": {"a": 7.383, "c": 9.322}, "sites": [["Rb", "4d", 0, 0.5, 0.25], ["Ti", "2a", 0, 0, 0], ["Br", "8h", 0.244, 0.244, 0], ["F", "4e", 0, 0, 0.195]], "relaxed_in": "r²SCAN+rVV10", "before_relaxation": {"source": "a calculated one, made by putting other elements into a structure from the Materials Project or the Crystallography Open Database and relaxing it with the learned potential PET-OMat", "space_group": "I4/mmm", "cell": {"a": 7.639, "c": 9.817}, "sites": [["Rb", "4d", 0, 0.5, 0.25], ["Ti", "2a", 0, 0, 0], ["Br", "8h", 0.2378, 0.2378, 0], ["F", "4e", 0, 0, 0.1871]]}}, "notes_on_the_results": {"notes": ["No moments survive from a start with parallel spins.", "The band gap is indirect, from Γ to the zone-boundary point k = (0, 0, 1). The least direct gap lies at Γ. Here k is in the reciprocal axes of the conventional cell."], "on_the_method": {"known_error": "On compounds with a large volume per atom in our tests, it missed measured formation enthalpies by 0.06 eV per atom and volumes by 1.7% on average. Its competing phases and elements may have used any of our builds. Put on one zero, their energies agreed within 0.13 meV per atom in nine of ten, but about one magnetic run in fifty ended in another state."}}, "run_times": {"relaxation_and_ground_state": ["r²SCAN+rVV10 single point, 2 runs (9 atoms): 6 s (45 k-points, spin-polarised) and 10 s (144 k-points) on 4 vCPUs (Intel Xeon 6975P-C).", "r²SCAN+rVV10 relaxation (9 atoms, 45 k-points, 6 steps): 9 s on 4 vCPUs (AMD EPYC 9R45).", "r²SCAN+rVV10 single point with band energies, 2 runs (9 atoms, 45 k-points): 6 s (bands at 6 k-points) and 12 s (bands at 37 k-points) on 4 vCPUs (Intel Xeon).", "Together these used 2.9 vCPU-minutes."]}}